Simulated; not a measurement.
{"formula": "TiRh", "space_group": "Pm-3m", "property": "orbital make-up of the electronic states", "method": {"name": "r²SCAN, with Löwdin's projections of the states", "program": "our DFT code", "known_error": "In our tests on 61 crystals, our DFT code and VASP agreed within 0.05 eV on a centre and 1 point on a share nine times in ten, but another choice of orbitals often changes a share by 10 to 60% of itself, and typically moves a centre by 0.1 eV, or by 0.3 for an early metal's d and 0.7 for a metal's p."}, "notes": ["Our DFT code projects the states on free atoms' orbitals, made orthogonal by Löwdin's method, and our own script averages over energy, so counts and shares are approximate.", "A shell's centre is the mean energy of the middle 80% of its filled states, over all its element's atoms, and its marks are the means around their 10% and 90% points. Its count includes its share of the bonds, so a formally empty shell has one too.", "Energies are from the Fermi level, and states are counted down to −12 eV, or −17 for Ti 3d. A shell may have gaps between its marks, so its centre is a mean and needn't be a level. Weight in a distant band can pull a mark far out, and the centre too.", "Densities of states are of both spins, and are converged to about 5%, except beside narrow peaks and in dips. Those at the Fermi level are averaged over about 0.1 eV, so beside a steep edge they take in its tail.", "The rest of the states lies in shells that aren't named, such as most elements' outer s, or in no orbital, as between the atoms. Most metals' empty p shells aren't projected on, so their neighbours' counts and shares take in part of that weight.", "The remaining notes are on the crystal's structure and ground state.", "A real form can lie above another if it is made at high pressure or temperature. DFT can also misrank two forms, as r²SCAN puts rutile above anatase, and hcp Co above bcc."], "structure": {"cell": {"a": 3.09}, "sites": [["Ti", "1a", 0, 0, 0], ["Rh", "1b", 0.5, 0.5, 0.5]], "relaxed_in": "r²SCAN", "starting_structure": "a calculated one from the Materials Project"}, "values": {"filled_shells": {"Ti 3d": {"electrons_per_atom": 2.8, "centre_eV": -2.87, "lower_mark_eV": -5.0, "upper_mark_eV": -0.3}, "Rh 4d": {"electrons_per_atom": 8.3, "centre_eV": -3.66, "lower_mark_eV": -5.1, "upper_mark_eV": -1.9}}, "states_at_the_fermi_level_per_eV_per_atom": 1.38, "mean_states_per_eV_per_atom_in_ranges_from_the_fermi_level": {"−1.5 to 0 eV": 0.47, "−0.3 to 0 eV": 1.09, "0 to 0.3 eV": 1.73, "0 to 1.5 eV": 1.79}, "shares_at_the_fermi_level_percent": {"Ti 3d": 56, "Rh 4d": 35, "the rest": 9}, "states_at_the_fermi_level_per_eV_per_atom_of_its_element": {"Ti 3d": 1.54, "Rh 4d": 0.97}}, "ground_state": {"method": "r²SCAN", "program": "our DFT code", "energy_above_hull_meV_per_atom": 46, "magnetic_order": "none"}, "notes_on_the_results": {"notes": ["Within 1.5 eV of the Fermi level the density of states, per eV and atom and averaged over about 0.1 eV, is highest (2.45) at +0.95 eV. It stays above half of that from −0.13 to +1.28 eV. Within 1.5 eV of the Fermi level it is lowest (0.20) at −0.95 eV.", "The remaining notes are on the crystal's structure and ground state.", "The crystal lies 46 meV per atom above another structure of this formula, one built by analogy with a form of ZrRh, in space group Cmcm."]}, "run_times": {"this_property": ["Our DFT code, r²SCAN single point with density of states (2 atoms, 12×12×12 k-mesh, 21×21×21 k-mesh for the density of states): 5 s on 4 vCPUs (AMD EPYC)."]}}